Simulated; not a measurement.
{"material": "amorphous Ge₁₃P₁₀S₄₀Te₃₇", "nominal_atomic_percent": {"Ge": 13.0, "P": 10.0, "S": 40.0, "Te": 37.0}, "how_its_cells_were_made": "A learned potential (a NEP) cooled 6 melts of about 100 atoms (starting temperature 1200 K) at 0.7 K/ps, under 0.3 GPa, and another, PET-MAD, annealed them. VASP, in r²SCAN+rVV10 without spin, then relaxed each glass's atoms and volume at 0 K. The melts were cooled under a load, which was chosen to bring six trial glasses near their measured densities. So fast a quench leaves more disorder than a real glass has, and the composition may really crystallise or unmix.", "caution": "Some of these results are doubtful; see the notes after them.", "cell": "Number 3 of 6. One cell's values scatter about the glass's.", "atoms_in_the_cell": {"Ge": 13, "P": 10, "S": 40, "Te": 37}, "structure": {"method": "A learned potential's quench, last relaxed in r²SCAN+rVV10 by our DFT code.", "cubic_cell_side_angstrom": 14.488, "positions_angstrom": {"Ge": [[3.82, 0.06, 6.55], [12.6, 10.46, 8.54], [6.91, 9.7, 5.68], [14.19, 2.66, 4.98], [5.42, 11.77, 7.78], [0.49, 14.36, 5.47], [4.19, 8.58, 7.36], [4.52, 7.68, 4.16], [7.74, 7.82, 3.01], [11.94, 5.1, 4.94], [2.54, 5.69, 2.0], [4.72, 3.81, 2.97], [3.7, 10.14, 10.14]], "P": [[13.85, 4.59, 7.78], [3.43, 10.81, 6.95], [9.96, 4.97, 2.4], [10.17, 12.71, 8.61], [5.07, 0.63, 4.0], [6.28, 7.13, 0.34], [12.63, 7.59, 6.94], [7.85, 1.87, 5.07], [11.93, 13.1, 9.99], [10.11, 1.11, 6.88]], "S": [[11.89, 4.33, 7.05], [0.34, 12.32, 4.93], [10.39, 10.66, 8.07], [4.93, 7.65, 13.38], [10.4, 13.46, 6.65], [12.96, 7.1, 4.89], [12.92, 3.72, 3.49], [7.99, 1.38, 7.14], [11.97, 0.65, 9.9], [13.17, 1.07, 6.14], [9.93, 1.44, 4.75], [14.26, 6.64, 8.04], [3.61, 8.0, 9.43], [13.44, 12.51, 8.57], [9.75, 5.11, 4.51], [3.28, 7.12, 5.93], [6.81, 8.99, 1.37], [3.94, 13.45, 4.57], [6.37, 6.38, 4.06], [0.72, 4.24, 6.24], [7.23, 11.73, 6.47], [8.75, 9.05, 4.6], [4.71, 1.95, 5.59], [7.07, 0.05, 4.13], [5.11, 9.84, 4.37], [2.65, 4.57, 3.88], [9.49, 6.96, 1.83], [1.78, 0.27, 7.31], [14.02, 3.54, 9.41], [13.62, 9.46, 6.82], [4.55, 1.36, 2.22], [8.51, 13.22, 9.49], [2.33, 11.2, 8.71], [4.0, 4.49, 0.82], [3.08, 10.33, 12.23], [5.15, 13.96, 8.19], [1.19, 1.41, 3.91], [5.79, 10.94, 9.84], [3.43, 7.78, 2.25], [6.44, 8.3, 7.32]], "Te": [[7.86, 3.63, 1.98], [1.09, 11.97, 12.35], [1.47, 10.66, 1.83], [11.16, 2.89, 13.17], [5.93, 11.56, 13.27], [9.58, 11.86, 2.63], [14.04, 0.21, 1.36], [13.0, 13.46, 13.58], [5.5, 2.87, 9.63], [8.39, 6.88, 13.28], [1.03, 7.92, 13.74], [5.82, 4.96, 7.63], [0.51, 6.37, 11.51], [12.78, 9.25, 10.85], [9.01, 7.25, 9.52], [13.44, 1.48, 12.07], [13.3, 10.98, 1.28], [3.39, 1.16, 13.27], [0.71, 2.31, 14.34], [8.48, 4.94, 7.9], [0.13, 6.21, 1.21], [6.57, 7.24, 11.28], [11.24, 5.94, 10.55], [12.25, 12.2, 3.64], [8.14, 3.9, 13.7], [10.13, 9.7, 11.54], [2.31, 4.33, 12.16], [5.55, 0.32, 11.45], [5.02, 11.84, 1.36], [10.18, 10.31, 14.32], [9.92, 3.49, 10.74], [8.92, 14.03, 1.05], [2.08, 14.27, 11.23], [8.61, 12.56, 13.22], [8.0, 1.0, 12.46], [2.78, 3.13, 9.67], [2.57, 13.17, 1.22]]}}, "density": {"method": "The volume that VASP's r²SCAN+rVV10 gave after the learned potential's quench.", "known_error": "It was about 4% under the measured density in 32 chalcogenide glasses and films.", "g_per_cm3": 3.96}, "thermal_conductivity": {"method": "Calculated by the harmonic theory of Allen and Feldman, in r²SCAN+rVV10 without spin, by our plane-wave PAW DFT code. That relaxed the cell's atoms again at its volume, to 0.003 eV/Å, and found its force constants by perturbation theory, at 300 eV and Γ. They were interpolated to 4×4×4 wavevectors, with the long-ranged forces of the Born charges. A mode's diffusivity sums its couplings to the others by the heat flux, and we gave that sum's delta function a Gaussian's standard deviation of 0.48 meV, which is four spacings of the lower half of the modes. The modes have Bose–Einstein statistics, and the structure is frozen at every temperature. Anharmonicity, the long free paths of sound waves, any electrons' heat and a film's interfaces are left out.", "known_error": "It usually reads low, and it failed its check on changes. For about 35 chalcogenide glasses and films at room temperature, it gave a median of about 0.75 of the measured value, and 0.6 to 1.15 for eight in ten. Most bulk selenides read about 0.7, as did Ge₂Sb₂Te₅, the best-measured film, while one laboratory's films and two Te-rich glasses mostly read high. It followed the changes among bulk Ge–Ga–Se glasses, but among like tellurides it did worse than assuming none. Other temperatures are unchecked, and many such glasses soften or crystallise below 600 K.", "at_300_k_w_per_m_k": 0.135, "along_x_y_and_z_at_300_k_w_per_m_k": [0.122, 0.164, 0.119], "by_temperature_w_per_m_k": {"100 K": 0.12, "150 K": 0.128, "200 K": 0.132, "250 K": 0.134, "300 K": 0.135, "400 K": 0.136, "500 K": 0.137, "600 K": 0.137}}, "dielectric_response": {"method": "Perturbation theory in r²SCAN+rVV10 by our DFT code, on one shifted k-point, with the ions' part from the harmonic modes at Γ. One soft mode can dominate that part in a cell.", "known_error": "These weren't checked against measurements, and defect levels in a quenched cell's gap can inflate them. In 99 chalcogenide cells the electronic constant was a median 6% above that of a method in VASP, and the static one 9%. In this cell, the program warned that the k-points may be too few for this response.", "electronic_dielectric_constant": 8.89, "static_dielectric_constant": 15.9, "mean_born_charges_e": {"Ge": 2.63, "P": 1.73, "S": -1.5, "Te": 0.23}}, "notes_on_the_results": {"caution": ["Some or all of this glass's cells have partly unmixed, into domains about as wide as a cell. So the values can depend on the cell's size, and needn't be a uniform glass's. "]}, "run_times": ["r²SCAN+rVV10 relaxation, perturbation theory with a field and Allen–Feldman sums in our DFT code (100 atoms): 762 s on 16 vCPUs (AMD EPYC)."]}